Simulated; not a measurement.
{"material": "amorphous SiO₂/largely crystalline HfO₂ with an oxide layer of 50% La and 50% Mo", "family": "dipole layers between amorphous silica and largely crystalline hafnia", "design": {"dopant": "La", "codopant": "Mo", "share": 50}, "added_cations_1e14_per_cm2": {"La": 3.63, "Mo": 3.63}, "method": "Learned potentials made this structure. NEP89 quenched the two films, and PET-MAD relaxed them, and then, with every mass set to 25 u, melted the middle of the stack at 5000 K, held it at 3200 K for 4.5 ps, cooled it to 1400 K in 9 ps and then to 100 K, and relaxed it. r²SCAN at 500 eV (PAW, Γ point, dipole correction) then relaxed it for up to 12 steps, towards 0.12 eV/Å. Atoms tagged 0 stayed where the potentials put them, and those tagged 2 moved as one body. The undoped stacks' and crystalline oxides' values were calculated beforehand in the DFT code, with the same PAW files. A threshold shift is the vacuum step of a blank, which is the same stack with a layer of HfO₂, less this stack's.", "check_against_measurements": "This method missed its check: for six elements, differences between mean shifts were 0.32 V off, where 0.25 was allowed and predicting no change gives 0.44. That supports a large change's direction, and not its size. The other quantities are unchecked. No measured shift was compared for Mo.", "limits": "There is no silicon channel, gate metal or fixed charge, and the layer was put at the interface by hand. The potentials have no explicit long-range electrostatics. PET-MAD's energies favour large dipoles more than r²SCAN's do, so it probably exaggerates differences between layers. The slab's free faces can set its gap. The melt's height is fixed by an assumed volume for each oxide, which the added thickness mostly repeats.", "note": "This is one small glass. Its step scatters from glass to glass by 0.6 to 1.2 V, depending on the layer, so only the mean of many is a prediction. A state's shares are as the DFT code divides it among the atoms, and another division would give other shares.", "zero_of_the_shifts": "The blank only adds HfO₂ to HfO₂, which should shift nothing, yet its vacuum step lies 0.26 ± 0.05 V from that of the stack with no layer, for an unknown cause. So the zero of these shifts is unsure by about that much, and those from the blank were mostly more negative than the measured ones.", "threshold_shift_of_all_cells_V": {"mean": -0.446, "standard_error": 0.066, "cells": 127, "mean_from_the_stack_with_no_layer": -0.179}, "r2SCAN": {"vacuum_step_hafnia_less_silica_eV": -1.462, "slab_gap_eV": 2.637, "highest_filled_state_shares": {"O": 0.95, "Si": 0.0, "Hf": 0.05, "Mo": 0.0, "La": 0.0}, "lowest_empty_state_shares": {"O": 0.37, "Si": 0.0, "Hf": 0.02, "Mo": 0.59, "La": 0.01}, "threshold_shift_V": -0.482, "largest_force_left_eV_per_angstrom": 0.116, "dopants": {"La": {"effective_coordination_number": 5.89, "oxygen_bond_angstrom": 2.447, "share_of_its_oxygens_on_Si": 0.45, "share_of_its_oxygens_on_Hf": 0.36}, "Mo": {"effective_coordination_number": 4.17, "oxygen_bond_angstrom": 1.81, "share_of_its_oxygens_on_Si": 0.12, "share_of_its_oxygens_on_Hf": 0.31}}, "Si_O_Si_bridges": 42, "oxygens_on_one_Si": 12, "O_O_bonds": 0}, "structure_from_the_learned_potentials": {"cell_angstrom": [10.5, 10.5, 30.0], "elements": "O O O O O Si Si O Si Si Si Si O O O O O O Si O O O Si O Si Si O Si Si O O O O O O Si O O O O Si O O O O Si Si Si O O O Si Si Si O O O O O O O Si O O O Si O O Si Si O O Hf Hf O Hf Hf O Hf O O O O O Hf O O O O Hf O O Hf Hf Hf Hf Hf O Hf O O Hf Hf O O O O O O O O Hf O O Hf O Hf O O O O O Hf O O Hf O O O O O Hf O O O O Hf O Hf O O O Hf O O O O O O O O O O O Mo O O O O Mo La O O Mo La Mo La O La O", "tags": "11100010101011010011110001001100010111001110101101010011110111000111000021212112221112111112212111112221211122222222222121111112212221112112122211111111111111111111111111", "positions_angstrom": [[8.32, 0.013, 13.851], [10.333, 8.156, 8.122], [10.17, 9.125, 12.649], [3.056, 2.138, 5.191], [9.836, 2.84, 7.484], [6.588, 8.017, 8.441], [9.523, 8.369, 11.351], [6.633, 6.939, 7.236], [2.983, 8.294, 9.334], [5.746, 5.693, 6.748], [6.732, 2.014, 10.73], [9.728, 3.36, 5.93], [9.594, 9.473, 10.179], [4.328, 0.459, 12.312], [7.892, 8.933, 8.286], [1.088, 2.757, 12.03], [4.562, 0.267, 6.358], [6.863, 2.815, 7.424], [6.905, 6.797, 11.377], [9.815, 0.944, 11.682], [6.786, 0.476, 11.044], [6.556, 7.188, 9.824], [1.737, 2.535, 6.025], [1.404, 1.349, 7.101], [3.181, 6.99, 6.604], [0.344, 7.037, 9.217], [0.522, 5.616, 8.433], [4.098, 9.515, 7.225], [9.751, 0.174, 13.121], [2.713, 1.214, 14.575], [2.936, 9.624, 8.377], [5.341, 8.984, 8.114], [10.031, 4.957, 6.055], [1.901, 0.358, 11.165], [1.696, 6.51, 6.203], [0.73, 1.474, 11.081], [3.686, 8.886, 10.723], [2.592, 9.322, 13.197], [3.284, 7.019, 8.239], [5.412, 4.876, 8.11], [3.837, 2.672, 17.932], [0.579, 1.834, 9.542], [7.569, 5.332, 11.582], [1.871, 3.975, 6.793], [6.519, 2.922, 12.204], [6.883, 3.196, 5.829], [0.124, 2.925, 13.371], [7.946, 3.785, 11.853], [3.531, 8.483, 6.102], [8.145, 3.146, 16.541], [0.426, 2.668, 5.069], [3.107, 10.006, 11.805], [5.512, 3.273, 8.224], [0.095, 1.511, 8.056], [9.918, 6.959, 10.576], [8.016, 7.98, 11.831], [1.628, 7.7, 9.944], [0.756, 3.783, 14.529], [6.562, 4.777, 5.7], [9.381, 5.738, 17.514], [5.366, 10.089, 17.405], [9.362, 9.388, 8.592], [9.449, 0.382, 7.959], [4.343, 6.039, 6.024], [8.344, 2.953, 5.221], [7.465, 10.454, 15.311], [5.594, 2.614, 9.705], [5.707, 7.204, 12.322], [0.892, 5.282, 6.895], [4.426, 1.811, 5.982], [4.299, 2.592, 7.405], [5.72, 2.302, 5.134], [7.376, 1.782, 24.501], [0.304, 2.829, 20.862], [2.124, 0.638, 24.92], [0.394, 8.359, 20.789], [3.876, 1.788, 24.501], [5.679, 6.959, 21.046], [8.965, 0.325, 18.665], [2.121, 5.892, 24.928], [0.373, 3.042, 22.922], [9.124, 8.332, 24.87], [5.48, 4.194, 21.219], [1.678, 5.392, 17.587], [3.875, 2.724, 20.841], [5.628, 0.638, 24.924], [6.291, 5.216, 17.266], [0.0, 1.503, 17.967], [2.041, 6.934, 21.096], [7.438, 2.697, 20.731], [1.976, 1.732, 20.363], [0.371, 5.567, 23.114], [3.871, 7.042, 24.498], [2.025, 5.522, 19.624], [9.124, 9.699, 23.392], [5.692, 5.51, 19.646], [7.483, 8.108, 20.82], [7.215, 1.393, 19.06], [9.12, 5.496, 19.572], [2.157, 9.404, 21.305], [9.121, 5.89, 24.931], [0.373, 1.785, 24.501], [5.625, 9.703, 23.395], [5.672, 9.476, 21.19], [5.623, 5.894, 24.928], [3.851, 6.388, 19.442], [7.439, 9.317, 19.109], [4.968, 2.709, 16.759], [7.376, 0.317, 23.103], [5.623, 3.08, 24.875], [9.124, 3.076, 24.884], [2.123, 9.706, 23.392], [2.12, 8.333, 24.864], [0.373, 8.293, 22.911], [7.374, 7.039, 24.5], [0.373, 0.32, 23.106], [9.123, 4.449, 23.409], [7.383, 3.04, 22.922], [5.62, 8.334, 24.87], [9.101, 4.112, 21.308], [3.874, 8.294, 22.912], [0.289, 4.158, 19.391], [1.711, 0.67, 18.572], [2.23, 4.143, 21.22], [3.891, 9.216, 19.185], [5.678, 0.094, 19.489], [5.173, 7.434, 17.355], [7.378, 8.289, 22.914], [3.872, 5.566, 23.115], [5.59, 1.64, 20.965], [3.877, 0.32, 23.108], [5.624, 4.454, 23.406], [2.125, 3.079, 24.876], [4.06, 3.874, 19.041], [9.245, 1.641, 20.443], [9.162, 6.924, 21.004], [0.372, 7.041, 24.498], [7.399, 4.167, 19.412], [3.775, 7.997, 20.848], [9.122, 0.633, 24.922], [9.1, 9.42, 21.293], [7.375, 5.566, 23.114], [2.121, 4.452, 23.404], [3.875, 3.042, 22.919], [0.486, 6.593, 15.499], [8.271, 0.116, 16.702], [6.939, 8.916, 15.168], [8.114, 2.913, 10.469], [7.374, 6.691, 19.224], [9.906, 8.343, 17.321], [10.451, 1.38, 13.994], [0.43, 6.844, 19.278], [4.043, 1.392, 18.945], [6.226, 4.108, 14.713], [4.132, 8.801, 17.233], [0.712, 9.655, 15.133], [3.869, 8.872, 15.389], [6.244, 0.962, 14.864], [2.295, 7.92, 17.364], [2.354, 10.036, 14.971], [0.244, 3.698, 16.73], [9.158, 3.568, 12.89], [2.327, 2.539, 17.471], [0.681, 7.053, 17.121], [4.749, 2.231, 13.795], [6.529, 3.738, 16.378], [7.713, 7.675, 17.046], [2.604, 10.377, 16.924], [6.169, 9.389, 12.787], [0.32, 9.86, 19.301]]}, "structure_after_r2SCAN": {"cell_angstrom": [10.5, 10.5, 30.0], "elements": "O O O O O Si Si O Si Si Si Si O O O O O O Si O O O Si O Si Si O Si Si O O O O O O Si O O O O Si O O O O Si Si Si O O O Si Si Si O O O O O O O Si O O O Si O O Si Si O O Hf Hf O Hf Hf O Hf O O O O O Hf O O O O Hf O O Hf Hf Hf Hf Hf O Hf O O Hf Hf O O O O O O O O Hf O O Hf O Hf O O O O O Hf O O Hf O O O O O Hf O O O O Hf O Hf O O O Hf O O O O O O O O O O O Mo O O O O Mo La O O Mo La Mo La O La O", "tags": "11100010101011010011110001001100010111001110101101010011110111000111000021212112221112111112212111112221211122222222222121111112212221112112122211111111111111111111111111", "positions_angstrom": [[8.163, 0.004, 13.793], [10.333, 8.158, 8.136], [10.059, 9.121, 12.658], [3.056, 2.138, 5.191], [9.836, 2.84, 7.484], [6.588, 8.017, 8.441], [9.456, 8.344, 11.356], [6.633, 6.939, 7.236], [2.971, 8.286, 9.325], [5.746, 5.693, 6.748], [6.678, 1.966, 10.691], [9.728, 3.36, 5.93], [9.545, 9.454, 10.189], [4.211, 0.462, 12.272], [7.892, 8.933, 8.286], [0.995, 2.723, 12.033], [4.562, 0.267, 6.358], [6.863, 2.815, 7.424], [6.844, 6.754, 11.354], [9.718, 0.926, 11.673], [6.689, 0.421, 10.964], [6.515, 7.193, 9.816], [1.737, 2.535, 6.025], [1.404, 1.349, 7.101], [3.181, 6.99, 6.604], [0.33, 7.03, 9.229], [0.522, 5.616, 8.433], [4.098, 9.515, 7.225], [9.625, 0.169, 13.126], [2.572, 1.166, 14.463], [2.936, 9.624, 8.377], [5.341, 8.984, 8.114], [10.031, 4.957, 6.055], [1.792, 0.314, 11.136], [1.696, 6.51, 6.203], [0.637, 1.448, 11.079], [3.66, 8.887, 10.715], [2.495, 9.261, 13.139], [3.284, 7.019, 8.239], [5.412, 4.876, 8.11], [3.625, 2.592, 17.803], [0.545, 1.846, 9.545], [7.486, 5.28, 11.504], [1.871, 3.975, 6.793], [6.46, 2.856, 12.161], [6.883, 3.196, 5.829], [0.01, 2.927, 13.348], [7.864, 3.739, 11.795], [3.531, 8.483, 6.102], [7.978, 3.064, 16.467], [0.426, 2.668, 5.069], [3.008, 9.987, 11.777], [5.512, 3.273, 8.224], [0.095, 1.511, 8.056], [9.901, 6.952, 10.581], [7.953, 7.923, 11.822], [1.622, 7.691, 9.939], [0.625, 3.809, 14.496], [6.562, 4.777, 5.7], [9.174, 5.665, 17.389], [5.159, 9.994, 17.277], [9.357, 9.389, 8.596], [9.449, 0.382, 7.959], [4.343, 6.039, 6.024], [8.344, 2.953, 5.221], [7.278, 10.422, 15.233], [5.545, 2.61, 9.694], [5.636, 7.13, 12.294], [0.892, 5.282, 6.895], [4.426, 1.811, 5.982], [4.299, 2.592, 7.405], [5.72, 2.302, 5.134], [7.15, 1.658, 24.374], [0.087, 2.727, 20.732], [1.897, 0.514, 24.794], [0.168, 8.244, 20.674], [3.649, 1.665, 24.374], [5.452, 6.838, 20.924], [8.768, 0.187, 18.581], [1.894, 5.768, 24.802], [0.146, 2.918, 22.795], [8.897, 8.208, 24.743], [5.248, 4.088, 21.091], [1.421, 5.369, 17.455], [3.668, 2.627, 20.717], [5.401, 0.514, 24.797], [6.124, 5.141, 17.152], [-0.196, 1.389, 17.899], [1.816, 6.823, 20.981], [7.219, 2.585, 20.606], [1.765, 1.629, 20.257], [0.144, 5.443, 22.987], [3.644, 6.918, 24.371], [1.794, 5.433, 19.497], [8.897, 9.576, 23.265], [5.46, 5.41, 19.515], [7.243, 7.998, 20.692], [7.013, 1.282, 18.96], [8.89, 5.408, 19.46], [1.935, 9.292, 21.181], [8.894, 5.766, 24.804], [0.146, 1.661, 24.374], [5.398, 9.579, 23.269], [5.443, 9.358, 21.069], [5.396, 5.77, 24.801], [3.616, 6.301, 19.325], [7.186, 9.214, 18.99], [4.75, 2.666, 16.626], [7.149, 0.193, 22.976], [5.396, 2.956, 24.749], [8.897, 2.953, 24.757], [1.896, 9.582, 23.265], [1.893, 8.209, 24.737], [0.146, 8.169, 22.784], [7.147, 6.915, 24.374], [0.146, 0.196, 22.979], [8.896, 4.325, 23.282], [7.156, 2.916, 22.795], [5.393, 8.21, 24.743], [8.888, 4.006, 21.175], [3.647, 8.17, 22.785], [0.069, 4.056, 19.256], [1.518, 0.56, 18.488], [2.001, 4.041, 21.094], [3.661, 9.154, 19.085], [5.467, -0.005, 19.372], [4.936, 7.337, 17.296], [7.151, 8.165, 22.787], [3.646, 5.442, 22.988], [5.367, 1.528, 20.848], [3.65, 0.196, 22.981], [5.396, 4.33, 23.279], [1.898, 2.956, 24.749], [3.842, 3.794, 18.911], [9.033, 1.536, 20.34], [8.917, 6.809, 20.91], [0.145, 6.917, 24.371], [7.168, 4.056, 19.293], [3.548, 7.892, 20.724], [8.895, 0.509, 24.795], [8.868, 9.317, 21.149], [7.148, 5.442, 22.988], [1.894, 4.329, 23.278], [3.648, 2.918, 22.792], [0.25, 6.713, 15.37], [8.068, 0.068, 16.623], [6.74, 8.891, 15.053], [8.06, 2.857, 10.425], [7.156, 6.585, 19.107], [9.601, 8.284, 17.302], [10.272, 1.41, 13.994], [0.176, 6.736, 19.193], [3.839, 1.314, 18.813], [6.123, 4.039, 14.623], [3.917, 8.721, 17.15], [0.533, 9.684, 15.013], [3.623, 8.726, 15.326], [6.069, 0.947, 14.802], [1.993, 7.919, 17.332], [2.195, 10.004, 14.9], [0.024, 3.595, 16.669], [9.065, 3.576, 12.844], [2.111, 2.456, 17.358], [0.42, 7.024, 17.024], [4.597, 2.249, 13.722], [6.362, 3.646, 16.292], [7.466, 7.546, 16.893], [2.447, 10.328, 16.815], [6.029, 9.351, 12.682], [0.137, 9.756, 19.207]]}, "run_times": ["melt and quench of 2 cells with the learned potential PET-MAD, 64 runs (170 atoms): 2,538 to 6,444 s each on 4 vCPUs (AMD EPYC, Intel Xeon).", "r²SCAN relaxation, 128 runs (170 atoms): 143 to 1,009 s each on 16 vCPUs (AMD EPYC, Intel Xeon).", "HSE06 single point, 4 runs (170 atoms): 505 to 1,265 s each on 16 vCPUs (AMD EPYC, Intel Xeon)."]}